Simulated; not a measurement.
{"formula": "Sr5Ge3F", "space_group": "I4/mcm", "property": "magnetic ground state among collinear orders", "method": {"name": "r²SCAN", "program": "dft", "known_error": "On metals with no moment on V to Ni or in an f shell in our tests, it told rightly whether a magnet has a net moment or is an antiferromagnet in 4 of 7, gave moments to 7 of 18 that have no magnetic order, and made weak magnets' moments several times too large. Its competing phases and elements may have used any of our builds. Put on one zero, their energies agreed within 0.13 meV per atom in nine of ten, but about one magnetic run in fifty ended in another state."}, "notes": ["The moments are spins alone, and a site's is that within a sphere whose radius is about 0.4 of its atom's shortest bond.", "A label such as Sr1 counts that element's sites, in the structure's order."], "caution": "Some of these results are doubtful; see the notes after them.", "values": {"magnetic_order": "ferromagnetic", "kind_of_order_is_decided_in_this_method": true, "net_moment_μB_per_formula_unit": 0.96, "magnetisation_T": 0.043, "site_moments_μB": {"Sr1": 0.07, "Ge1": 0.08, "Ge2": 0.1}, "spin_polarisation_at_fermi_level_percent": -56, "list_of_orders": [{"order": "parallel spins", "energy_meV_per_magnetic_atom": 0}, {"order": "no moments", "energy_meV_per_magnetic_atom": 6.5}]}, "structure": {"cell": {"a": 8.142, "c": 15.67}, "sites": [["Sr", "4c", 0, 0, 0], ["Sr", "16l", 0.1666, 0.6666, 0.15], ["Ge", "4a", 0, 0, 0.25], ["Ge", "8h", 0.3891, 0.8891, 0], ["F", "4b", 0, 0.5, 0.25]], "relaxed_in": "r²SCAN", "starting_structure": "a calculated one from the Alexandria database"}, "ground_state": {"method": "r²SCAN", "program": "dft", "energy_above_hull_meV_per_atom": 2}, "notes_on_the_results": {"notes": ["By their coarse meshes of k-points, the list's energies can be several meV off.", "The polarisation is averaged over about 0.1 eV, and is negative since it favours the minority spin.", "DFT often gives a metal weak moments that the real one lacks, so this one's may not be real.", "This is the lowest state found from seven collinear starts. The list's distances and energies, per magnetic atom, are from rougher runs with fewer k-points, on the structure relaxed from parallel spins. With the full k-points, and relaxed only where that promised a gain, the best other state lies 7.5 meV per magnetic atom higher. The atoms that count as magnetic here are 1/5 of the Sr and all of the Ge.", "The majority spin has a gap of 1.18 eV, with the Fermi level within 0.05 eV of its lower edge."]}}